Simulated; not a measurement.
{"formula": "Ba2Lu(BO3)2Cl", "space_group": "P2_1/m", "property": "refractive index and optical absorption", "method": {"name": "r²SCAN by independent particles, moved to HSE06's gap, without excitons, local fields, phonons or spin–orbit coupling", "program": "dft", "known_error": "In our tests on 54 crystals with direct gaps over 1.2 eV, it missed the refractive index measured below the gap by 3% on average, while Abbe numbers were about a quarter too high, and absorption near the edge was often only half the measured."}, "notes": ["r²SCAN puts lutetium's filled 4f level too high, so it may form the valence top here or mix into it, where a real crystal's doesn't.", "The remaining notes are on the crystal's structure and ground state.", "The gap in r²SCAN is typically 20 to 30% too narrow, by our tests."], "values": {"refractive_index_at_long_wavelengths": 1.76, "electronic_permittivity": 3.09, "refractive_index_at_589_nm": 1.78, "refractive_index_at_589_nm_by_polarisation": {"at 37° from c": 1.73, "along b": 1.79, "at 31° from a": 1.8}, "birefringence_at_long_wavelengths": 0.064, "birefringence_at_589_nm": 0.067, "abbe_number": 56, "onset_of_direct_absorption_at_1_per_μm_eV": 6.4, "onset_above_band_gap_eV": 0.58, "onset_of_direct_absorption_at_10_per_μm_eV": 7.48, "direct_absorption_at_589_nm_per_μm": 0, "efficiency_of_an_ideal_solar_cell_0.5_μm_thick_by_direct_absorption_percent": 0.0}, "structure": {"cell": {"a": 6.388, "b": 5.271, "c": 11.229, "beta": 96.27}, "sites": [["Ba", "2e", 0.0903, 0.25, 0.2036], ["Ba", "2e", 0.3445, 0.25, 0.5771], ["Lu", "2e", 0.3488, 0.25, 0.9151], ["B", "2e", 0.6223, 0.25, 0.2707], ["B", "2e", 0.7902, 0.25, 0.9292], ["O", "2e", 0.4769, 0.25, 0.3521], ["O", "2e", 0.9952, 0.25, 0.9094], ["O", "4f", 0.2933, 0.5259, 0.7669], ["O", "4f", 0.3265, 0.5299, 0.064], ["Cl", "2e", 0.8522, 0.25, 0.5874]], "relaxed_in": "r²SCAN", "starting_structure": "a calculated one from the Materials Project"}, "ground_state": {"method": "r²SCAN", "program": "dft", "energy_above_hull_meV_per_atom": 0, "magnetic_order": "none"}, "notes_on_the_results": {"notes": ["Every transition is moved up by 1.07 eV, which makes the least direct gap 5.94 eV, as in HSE06. The band gap in HSE06 is 5.83 eV, and without phonons nothing is absorbed between the two.", "The transition across r²SCAN's least direct gap, at Γ, is weak: its Kane energy 2|p|²/m is 0.08 eV, as a mean over polarisations. That is summed over the 2 transitions within about 0.03 eV of the lowest. The first transition at that point whose mean Kane energy is 1 eV or more lies 0.63 eV higher.", "Direct absorption that is under 1 per μm, but can still matter in a thick piece, begins at the least direct gap of 5.94 eV.", "Some polarisation reaches 1 per μm at 6.19 eV, and at 6.94 eV all of them do, a spread of 0.74 eV. The first polarisation lies along b and the last at 36° from a, 90° apart.", "Up to 13 eV, the mean ε₂, smoothed by 0.1 eV, has a peak of 4.7 at 9.5 eV.", "The onsets share the error of HSE06's gap. In our tests on crystals other than halides to which it gave 4 to 6 eV, HSE06 missed 14 measured band gaps by 0.4 eV on average, nearly always too narrow, and 28 edges of absorption by as much, either way."]}, "run_times": {"this_property": ["HSE06 single point with band energies (24 atoms, 18 k-points, bands at 7 k-points): 27 s on 16 vCPUs (Intel Xeon).", "r²SCAN single point with independent-particle optics (24 atoms, 48 k-points, 24-point k-mesh for the optics, 202 bands, k·p interpolation between the k-points): 2.9 min on 4 vCPUs (Intel Xeon).", "r²SCAN single point with independent-particle optics (24 atoms, 48 k-points, 1 k-point for the optics, 78 empty bands): 70 s on 4 vCPUs (Intel Xeon).", "Together these used 24 vCPU-minutes."]}}